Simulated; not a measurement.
{"formula": "LaYAu2Bi4", "space_group": "P4mm", "property": "relaxed structure and formation energy", "method": {"name": "r²SCAN+rVV10", "program": "our DFT code"}, "notes": ["A learned potential took the relaxation's first steps, and DFT finished it. No distortion of lower symmetry was looked for, except any that an order of spins or orbitals brings, so the crystal may be unstable against one.", "The values with spin–orbit coupling rest on a further run, with no atom moved. All the others leave it out. In our tests on six compounds, our DFT code and VASP differed by 0.01 eV per atom on average in the coupling's effect on the formation energy.", "The hull is built from a list of measured and predicted phases of these elements, in the same method. Most of those were relaxed by a learned potential and then loosely by DFT, which in a few left the potential's cell as it was.", "In our tests the cohesive energies of 22 transition metals missed by 0.4 eV per atom on average, and a compound carries its elements' errors in proportion.", "Without spin–orbit coupling, which lowers free atoms of Tl, Pb, Bi and Po, the cohesive energy is too high.", "The states at the Fermi level are averaged over about 0.1 eV.", "A label such as Bi1 counts that element's sites, in the structure's order.", "Our list of phases has no other structure of this formula, so none was compared."], "structure": {"cell": {"a": 4.631, "c": 9.942}, "sites": [["La", "1a", 0, 0, 0], ["Y", "1b", 0.5, 0.5, 0.4702], ["Au", "2c", 0.5, 0, 0.2497], ["Bi", "1a", 0, 0, 0.4325], ["Bi", "1b", 0.5, 0.5, 0.0596], ["Bi", "2c", 0.5, 0, 0.7311]], "relaxed_in": "r²SCAN+rVV10", "before_relaxation": {"source": "a calculated one from the Open Quantum Materials Database", "space_group": "P4mm", "cell": {"a": 4.654, "c": 10.031}, "sites": [["La", "1a", 0, 0, 0], ["Y", "1b", 0.5, 0.5, 0.4697], ["Au", "2c", 0.5, 0, 0.2465], ["Bi", "1a", 0, 0, 0.4342], ["Bi", "1b", 0.5, 0.5, 0.0524], ["Bi", "2c", 0.5, 0, 0.7304]]}}, "values": {"formation_energy_eV_per_atom": -0.654, "energy_above_hull_meV_per_atom": 58, "cohesive_energy_eV_per_atom": 3.95, "band_gap_eV": 0.0, "states_at_fermi_level_per_eV_per_atom": 0.37, "unenhanced_sommerfeld_coefficient_mJ_per_K2_per_mol_of_atoms": 0.86, "density_g_per_cm3": 11.35, "volume_Å3_per_atom": 26.65, "magnetic_order": "none", "formation_energy_with_spin_orbit_eV_per_atom": -0.638, "band_gap_with_spin_orbit_eV": 0.0, "states_at_fermi_level_with_spin_orbit_per_eV_per_atom": 0.34, "dimensions_of_bonding": 3, "is_polar": true, "nearest_neighbours_Å": {"Au–Bi": 2.94, "Y–Au": 3.19, "Bi–Bi": 3.27, "La–Bi": 3.33}, "neighbours": {"La": "8 Bi (4 at 3.33 and 4 at 3.54 Å) and 4 Au at 3.39 Å [distorted cuboctahedron]", "Y": "4 Au at 3.19 Å and 8 Bi (4 at 3.30 and 4 at 3.48 Å) [cuboctahedron; 1 more Bi at 4.08 Å]", "Au": "4 Bi (2 at 2.94 and 2 at 2.99 Å), 2 Y at 3.19 Å, 4 Au at 3.27 Å and 2 La at 3.39 Å", "Bi1": "4 Au at 2.94 Å and 4 Y at 3.30 Å", "Bi2": "4 Au at 2.99 Å and 4 La at 3.33 Å", "Bi3": "4 Bi at 3.27 Å, 2 Y at 3.48 Å and 2 La at 3.54 Å"}, "lowest_mixture_of_other_formulas": [{"formula": "La3Au3Bi4", "space_group": "I-43d", "share_of_atoms": 0.417, "formation_energy_eV_per_atom": -0.946, "structure_is_from": "the Materials Project"}, {"formula": "Y3Au3Bi4", "space_group": "I-43d", "share_of_atoms": 0.417, "formation_energy_eV_per_atom": -0.765, "structure_is_by_analogy": true}, {"formula": "Bi", "share_of_atoms": 0.167}], "energy_above_that_mixture_meV_per_atom": 58}, "notes_on_the_results": {"notes": ["The formation energy is relative to double hcp La, hcp Y (ferromagnetic in r²SCAN+rVV10, unlike the real metal; the moments lower that metal by about 40 meV per Y atom), fcc Au and rhombohedral Bi.", "No lower state came from starting with parallel or opposed spins."], "on_the_method": {"known_error": "On compounds with a large volume per atom in our tests, it missed measured formation enthalpies by 0.06 eV per atom and volumes by 1.7% on average. Its competing phases and elements may have used any of our builds. Put on one zero, their energies agreed within 0.13 meV per atom in nine of ten, but about one magnetic run in fifty ended in another state."}}, "run_times": {"relaxation_and_ground_state": ["The learned potential PET-MAD, first guess at the structure, which DFT may not use (8 atoms): 11 s on 4 vCPUs (Intel Xeon).", "Our DFT code, r²SCAN+rVV10 single point, 7 runs (8 atoms): from 11 s to 34 s (both of those: 144 k-points, spin-polarised, light settings) on 4 vCPUs (AMD EPYC), summing to 2.2 min.", "Our DFT code, r²SCAN+rVV10 single point, 3 runs (16 atoms, 72 k-points, spin-polarised, light settings): 11 to 24 s each on 16 vCPUs (AMD EPYC), summing to 55 s.", "Our DFT code, r²SCAN+rVV10 relaxation (8 atoms, 192 k-points, 6 steps): 14 s on 16 vCPUs (AMD EPYC).", "Our DFT code, r²SCAN+rVV10 single point with band energies (8 atoms, 196 k-points, bands at 121 k-points): 17 s on 16 vCPUs (AMD EPYC).", "Our DFT code, r²SCAN+rVV10 single point with density of states (8 atoms, 147 k-points, 1,176-point k-mesh for the density of states): 10 s on 16 vCPUs (AMD EPYC).", "Our DFT code, r²SCAN+rVV10+SOC single point with density of states (8 atoms, 147 k-points, 1,176-point k-mesh for the density of states): 38 s on 16 vCPUs (AMD EPYC).", "Together these used 45 vCPU-minutes."]}}